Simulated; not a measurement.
{"formula": "Rb2Sn2Ge2O7", "space_group": "P-3m1", "property": "electric field gradients and quadrupole couplings", "method": {"name": "r²SCAN", "program": "dft", "known_error": "In our tests on 74 crystals, 83 quadrupole couplings of various elements lay typically 10% from the measured ones, and within 25% four times in five, though small ones can be far off."}, "notes": ["The gradients are for atoms at rest. Vzz is the tensor's principal value of largest size. A coupling is the size of eQVzz/h, for the isotope's tabulated quadrupole moment Q (Stone, IAEA, INDC(NDS)-0833, 2021). A site's number counts its element's sites in the structure's order.", "Spin–orbit coupling is left out, which can move the gradients at and beside Sn. In our tests it moved some heavy elements' by next to nothing, and Bi's in Bi₂Se₃ by over half.", "The remaining notes are on the crystal's structure and ground state.", "The gap in r²SCAN is typically 20 to 30% too narrow, by our tests."], "structure": {"cell": {"a": 5.756, "c": 8.152}, "sites": [["Rb", "2d", "1/3", "2/3", 0.4066], ["Sn", "2d", "1/3", "2/3", 0.8718], ["Ge", "2c", 0, 0, 0.2151], ["O", "1a", 0, 0, 0], ["O", "6i", 0.1663, 0.8337, 0.7166]], "relaxed_in": "r²SCAN", "starting_structure": "a calculated one, made by putting other elements into a structure from the Materials Project or the Crystallography Open Database and relaxing it with the learned potential PET-OMat"}, "values": {"sites": {"Rb": {"Vzz_1e21_V_per_m2": 1.67, "asymmetry": 0.0, "Vzz_axis": "along c", "isotope": "87Rb", "quadrupole_coupling_size_MHz": 5.4, "highest_NQR_line_MHz": 2.7}, "Sn": {"Vzz_1e21_V_per_m2": -24.5, "asymmetry": 0.0}, "Ge": {"Vzz_1e21_V_per_m2": 7.21, "asymmetry": 0.0, "isotope": "73Ge", "quadrupole_coupling_size_MHz": 34.2, "highest_NQR_line_MHz": 5.7}, "O1": {"Vzz_1e21_V_per_m2": 13.9, "asymmetry": 0.0, "isotope": "17O", "quadrupole_coupling_size_MHz": 8.58, "highest_NQR_line_MHz": 2.57}, "O2": {"Vzz_1e21_V_per_m2": 9.29, "asymmetry": 0.52, "isotope": "17O", "quadrupole_coupling_size_MHz": 5.75, "highest_NQR_line_MHz": 1.64}}}, "ground_state": {"method": "r²SCAN", "program": "dft", "energy_above_hull_meV_per_atom": 0, "magnetic_order": "none"}, "run_times": {"this_property": ["r²SCAN single point with electric field gradients (13 atoms, 240 k-points): 22 s on 4 vCPUs (Intel Xeon)."]}}